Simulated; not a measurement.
{"formula": "Sr2Ag3Sn6", "space_group": "P-62m", "property": "optical response and colour of a metal", "method": {"name": "r²SCAN", "program": "dft", "known_error": "In our tests on 21 metals, its reflectance near 633 nm missed the measured one by 4 percentage points in the median, but by 19 to 28 in copper, TiN and AuAl₂, and in an earlier test by 38 in VN."}, "notes": ["The spectrum is that of independent particles, without local fields or spin–orbit coupling. The free electrons' damping isn't calculated, but taken as 0.1 eV. The transitions between bands are smeared by 0.1 eV, and their lifetimes, which would smooth peaks and dips, are left out.", "A reflectance is a flat surface's at normal incidence, and the colour is that of its mirror reflection in daylight. They and ε are means over polarisations. The film is free-standing and has that mean ε, and the sunlight is AM1.5G. The sphere is far smaller than the wavelength, and a value for a range is a mean over photon energy. The dip is the lowest clear local minimum from 390 to 750 nm, and its place is only rough.", "r²SCAN puts the filled d bands of Ag too high, so any transitions from them begin too low, in a true metal by some tenths of an eV.", "The lowest plasmon is taken as the first energy at which ε₁ rises through zero with an ε₂ under 2, or under 5 if that zero is sharp. The strongest peak of energy loss can lie far higher. Over 8 eV ε₁ often grazes zero, so the plasmon can be many eV wide, and another zero could have counted. Its energy hasn't been tested against measurement.", "The remaining notes are on the crystal's structure and ground state.", "r²SCAN puts grey tin, the reference for Sn, about 0.1 eV per atom too far below white tin, the metal (against the real difference in Mehl et al., arXiv:2010.07168). So a metal's formation energy can be about 0.1 eV too high for each Sn atom, as our fit to measured intermetallics also finds, with a wide scatter. That changes its energy above the hull only where elemental Sn is a competing phase."], "structure": {"cell": {"a": 8.464, "c": 4.846}, "sites": [["Sr", "2c", "1/3", "2/3", 0], ["Ag", "3g", 0.3603, 0, 0.5], ["Sn", "3f", 0.2041, 0, 0], ["Sn", "3g", 0.6813, 0, 0.5]], "relaxed_in": "r²SCAN", "starting_structure": "a calculated one from the Alexandria database"}, "values": {"unscreened_plasma_energy_of_free_electrons_eV": 3.4, "least_unscreened_plasma_energy_over_polarisations_eV": 2.89, "polarisation_of_plasmon_and_onset": "along c", "lowest_plasmon_eV": 11.87, "interband_onset_eV": null, "reflectance_percent": {"450 nm": 62, "550 nm": 58, "633 nm": 65, "650 nm": 65}, "permittivity_at_633_nm": {"ε1": -8.9, "ε2": 25}, "dip_in_reflectance": {"wavelength_nm": 520, "reflectance_percent": 56}, "interband_ε2": {"0.5 eV": 87, "0.75 eV": 66, "1 eV": 36, "1.25 eV": 27, "1.5 eV": 29, "2 eV": 23, "3 eV": 16, "5 eV": 3.4}, "plasmonic_quality_−ε1/ε2_at_633_nm": 0.36, "colour_CIELAB": {"L*": 82, "a*": 6, "b*": -2, "C*": 6}, "sunlight_absorbed_by_an_opaque_piece_percent": 37, "daylight_through_a_10_nm_film_percent": 22, "width_of_hyperbolic_range_eV": 0.0, "absorption_of_a_small_sphere_in_water_um2_per_um3": {"400 to 700 nm": 12, "700 to 1350 nm": 4.5}, "mean_interband_ε2_from_800_to_2500_nm": 46}, "ground_state": {"method": "r²SCAN", "program": "dft", "energy_above_hull_meV_per_atom": 100, "magnetic_order": "none"}, "notes_on_the_results": {"notes": ["The free electrons' plasma energy is 3.40 eV (2.9 across c and 4.3 along c). The plasmon is given for light polarised along c, where the crystal conducts best. With the transitions between bands, the lowest plasmon lies at 11.87 eV, where that polarisation's ε₁ rises through zero and ε₂, with the free electrons' part, is 0.54.", "For light polarised along c, the ε₂ of the transitions between bands is already over 1 at 0.3 eV, the lowest energy that is looked at, so no onset is given. A clear window, in which it stays under 1 just above the plasmon, is looked for only where the plasmon lies under 5 eV.", "At 633 nm, by axis, ε is −4.1 + 26i across c and −18 + 22i along c. Depending on the polarisation, it reflects 61% across c and 74% along c, a contrast of 13 points.", "The absorption of a small sphere of it in water has no strong, clear peak between 0.5 and 5 eV, but rises to 157 μm² per μm³ by 5 eV. The sphere's plasmon needs ε₁ near −3.5 and a small ε₂.", "From 1.16 eV to 1.84 eV, ε₁ is negative for one polarisation and positive for another, and that is the widest of several such stretches. But to count as hyperbolic it has to be larger in size than ε₂ in both, and no such range is 0.05 eV wide. Within that stretch it comes nearest at 1.64 eV, where ε is 6.2 + 26i across c and −15 + 34i along c."]}, "run_times": {"this_property": ["r²SCAN single point with independent-particle optics (11 atoms, 225 k-points, 174 bands, k·p interpolation between the k-points): 3.2 min on 4 vCPUs (Intel Xeon)."]}}